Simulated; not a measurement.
{"formula": "RbY(SeO3)Cl2", "space_group": "P-1", "property": "surface energy and band edges", "of": {"face": "(0 1 1)", "termination": "Cl, with O at 0.22 Å beneath it as cut"}, "method": {"name": "r²SCAN on a slab, with HSE06 for the band edges that are marked so", "program": "dft", "known_error": "In our tests on ten faces, ionisation energies were on average 0.4 eV off in HSE06 and 0.8 in r²SCAN, and up to 1.1 and 1.7 too low (MgO), and seven faces' affinities 0.3 and 0.4 eV off on average, and up to 0.9 and 1.2; the surface energy is untested."}, "notes": ["The band edges are the crystal's own, and leave out the face's states in the gap.", "The cut breaks 6.0 Rb–Cl (3.30 to 4.09 Å) and 3.0 Y–O (2.29 Å) bonds per nm², for the two new faces together.", "The slab is bare and stoichiometric. A learned potential (PET-OMat) chose its cut and starting positions, from which r²SCAN relaxed it, with its middle held. A reconstruction may have been missed.", "The remaining notes are on the crystal's structure and ground state.", "The gap in r²SCAN is typically 20 to 30% too narrow, by our tests."], "structure": {"cell": {"a": 6.585, "b": 6.991, "c": 8.833, "alpha": 80.98, "beta": 74.71, "gamma": 88.88}, "sites": [["Rb", "2i", 0.2349, 0.2188, 0.3847], ["Y", "2i", 0.1399, 0.7529, 0.9804], ["Se", "2i", 0.3689, 0.2601, 0.9117], ["Cl", "2i", 0.1048, 0.6875, 0.2889], ["Cl", "2i", 0.2438, 0.8293, 0.6654], ["O", "2i", 0.1829, 0.0765, 0.985], ["O", "2i", 0.1858, 0.4301, 0.9708], ["O", "2i", 0.4969, 0.7592, 0.9499]], "relaxed_in": "r²SCAN", "starting_structure": "a calculated one from the Materials Cloud three-dimensional crystals database, as copied in the data set Massive Atomic Diversity", "slab": {"atoms": 48, "thickness_A": 17.4, "surface_cell": {"a": 6.58, "b": 10.37, "gamma": 102.2}}}, "values": {"surface_energy_J_per_m2": 0.26, "ionisation_energy_eV": 7.66, "electron_affinity_eV": 2.73, "ionisation_energy_hse06_eV": 8.26, "electron_affinity_hse06_eV": 2.31, "gap_at_face_eV": 4.68, "filled_surface_states_above_valence_top_eV": 0.26, "tensile_surface_stress_averaged_over_directions_N_per_m": 0.5, "outer_atoms_move_out_from_slab_middle_A": {"Cl": -0.01}}, "ground_state": {"method": "r²SCAN", "program": "dft", "energy_above_hull_meV_per_atom": 0, "magnetic_order": "none"}, "run_times": {"this_property": ["The learned potential PET-OMat, first guess at the structure, which DFT may not use (16 atoms): 8 s on 4 vCPUs (AMD EPYC).", "The learned potential PET-OMat, screening and relaxations of candidate slabs, 3 runs (at most 128 atoms): from 77 s (1 face) to 7.2 min (13 faces) on 16 vCPUs (AMD EPYC), summing to 10 min.", "r²SCAN relaxation in a fixed cell, 8 runs (cell with vacuum): from 26 s (32 atoms, 9 k-points, 7 steps) to 45 s (48 atoms, 6 k-points, 7 steps) on 16 vCPUs (Intel Xeon), summing to 4.7 min.", "r²SCAN single point, 8 runs (cell with vacuum): from 14 s (48 atoms, 12 k-points) to 33 s (32 atoms, 12 k-points) on 16 vCPUs, summing to 3.5 min.", "r²SCAN single point, 7 runs: from 12 s (16 atoms, 36 k-points) to 46 s (32 atoms, 4 k-points, cell with vacuum) on 4 vCPUs, summing to 3.2 min.", "r²SCAN single point with band energies, 4 runs (48 atoms, cell with vacuum): from 39 s (12 k-points, bands at 20 k-points) to 72 s (8 k-points, bands at 17 k-points) on 16 vCPUs, summing to 3.8 min.", "r²SCAN single point with band energies, 2 runs (16 atoms, bands at 1 k-point): 8 s (18 k-points) and 18 s (24 k-points) on 4 vCPUs.", "HSE06 single point with band energies (16 atoms, 18 k-points, bands at 6 k-points): 23 s on 16 vCPUs (Intel Xeon).", "HSE06 single point, 4 runs (32 atoms, 4 k-points, cell with vacuum): 46 to 76 s each on 16 vCPUs (Intel Xeon), summing to 4.1 min.", "Together these used 7.3 vCPU-hours.", "These runs were for 4 cuts of its faces together."]}}